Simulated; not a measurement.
{"formula": "CoSnO3", "space_group": "R3c", "property": "magnetic ordering temperature, exchange couplings and magnons", "method": {"name": "r²SCAN+U (U = 2.3 eV on Co) fit to collinear orders' energies, with a classical Monte Carlo", "program": "The DFT code and UppASD 6.0.2", "known_error": "On oxides and fluorides with a U it was mostly too low, and came within a quarter of the measured ordering temperature for 7 of 9 in our first test but only 1 of 11 in a second, where it gave 0.1 to 2 times the measured one, and it was far too high for a ferromagnetic iodide."}, "notes": ["The couplings are from the energies of collinear orders, with the relaxed crystal held. 12 runs were made, in cells of up to 20 atoms. The k-meshes have 48 to 108 points.", "The magnons are from linear spin-wave theory without anisotropy.", "The Curie–Weiss temperature is much rougher than an ordering temperature, and can have the wrong sign where couplings compete.", "A coupling's neighbours are the number of such pairs that an atom of its first site has, on average.", "With the same couplings, quantum spins S would have mean-field and Curie–Weiss temperatures (S + 1)/S times as large as these classical ones.", "With a U the couplings and magnons may still be too strong. Classical spins order too low, which can hide that in the temperature.", "The values leave out spin–orbit coupling.", "The remaining notes are on the crystal's structure and ground state.", "In our tests on oxides, the gap in r²SCAN with a U missed measured ones by 0.5 eV on average, and was about as often too wide as too narrow.", "r²SCAN+U can choose the wrong magnetic order, or give one to a crystal that really has none."], "values": {"neel_temperature_K": 45, "mean_field_temperature_K": 62, "curie_weiss_temperature_K": -67, "model_keeps_the_order": true, "magnon_bandwidth_meV": 11, "fastest_magnon_speed_km_per_s": 3.8, "mean_spins_with_what_they_induce_μB": {"Co": 3.0}, "chief_couplings": [{"pair": "Co–Co", "distance_Å": 3.84, "neighbours": 6, "spins": "opposed", "J_meV": -2.77}, {"pair": "Co–Co", "distance_Å": 5.28, "neighbours": 6, "spins": "parallel", "J_meV": -0.05}, {"pair": "Co–Co", "distance_Å": 5.57, "neighbours": 6, "spins": "parallel", "J_meV": -0.06}, {"pair": "Co–Co", "distance_Å": 6.53, "neighbours": 6, "spins": "opposed", "J_meV": -0.02}, {"pair": "Co–Co", "distance_Å": 7.68, "neighbours": 6, "spins": "parallel", "J_meV": 0.01}]}, "structure": {"cell": {"a": 5.285, "c": 13.996}, "sites": [["Co", "6a", 0, 0, 0], ["Sn", "6a", 0, 0, 0.2128], ["O", "18b", 0.0382, 0.3601, 0.2796]], "relaxed_in": "r²SCAN+U (U = 2.3 eV on Co)", "starting_structure": "a calculated one from the Alexandria database"}, "ground_state": {"method": "r²SCAN+U", "program": "dft", "energy_above_hull_meV_per_atom": 11, "magnetic_order": "antiferromagnetic"}, "notes_on_the_results": {"notes": ["They are fitted to E = −Σ J e·e over pairs of unit vectors, so a positive J favours parallel spins. There are 5 couplings, out to 7.7 Å, which take in those of longer bonds. The fit has no separate term for one bond within that reach. The fit misses the energies by 0.00 meV per spin, where those energies span 17 meV per spin.", "All of one atom's couplings add up to: Co +16.1 meV. In such a sum each counts as positive where it favours this order. In the model, parallel spins lie 17 meV per spin above this order, with the structure held.", "In the model this order is stable against every small turn, so no spiral, canting or other order lies lower."]}, "run_times": {"this_property": ["r²SCAN+U single point, 9 runs (spin-polarised): from 13 s (10 atoms, 108 k-points) to 42 s (20 atoms, 48 k-points) on 4 vCPUs (AMD EPYC), summing to 4.2 min.", "r²SCAN+U single point, 3 runs (20 atoms, 48 k-points, spin-polarised): 13 to 43 s each on 16 vCPUs, summing to 80 s.", "UppASD, classical Heisenberg Monte Carlo temperature scan with the model's ground state and spin waves (2 spins and 30 couplings per cell, supercells of some thousands of spins): 17 s on 16 vCPUs (Intel Xeon).", "Together these used 43 vCPU-minutes."]}}